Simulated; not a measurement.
{"material": "amorphous Zn₀.₈Al₀.₂O₁.₁ on GaSb", "family": "amorphous insulators on silicon, germanium and other cubic channels", "design": {"channel": "GaSb", "host": "Zn", "guest": "Al", "share": 0.2, "nitrogen": 0}, "what": "one cell of amorphous Zn₀.₈Al₀.₂O₁.₁", "formula": "Al14Zn56O77", "method": "Quenched from the melt with the learned potential PET-MAD, which also gave the vibrations, and relaxed with its cell in r²SCAN (our DFT code). The gap with vibrations is from one snapshot, so its difference from the gap at rest is noisy. A gap is at Γ. It passes over one filled level for every 20 anions, and up to as many empty ones that are spread over fewer than ten atoms. The optical permittivity is from r²SCAN in VASP.", "check_against_measurements": {"summary": "This method failed its check, against internal photoemission from one group on 12 channels and photoemission from seven groups on silicon. Between channels, a change in the insulator's conduction edge over the channel's valence edge was 0.68 eV off (root mean square), where 0.5 was allowed and predicting no change gives 0.70. A change of insulator was 0.69 eV off for electrons, against 0.64, and 0.87 for holes, against 0.92. Without silica, both were about twice as far off as predicting no change. Against internal photoemission, the conduction edges of insulators other than silica lay 0.5 eV too low on silicon, on average, and 0.5 eV too high on germanium. Barriers for holes were 0.7 eV too high on average, and Al₂O₃'s and HfO₂'s on silicon 0.9 to 2.3 eV too high. Nine of the alloy channels weren't compared, SiGe among them. The channel's gap, which the barrier for electrons subtracts, is unchecked, as are the density, the permittivity and the bonds.", "properties": {}}, "caveats": ["By our own rule, a cell is partly crystallised if its cations' strongest Bragg peak is over half a perfect crystal's. Glassy ones have 0.15 to 0.4 of it, and some lie between.", "The hybrid's gaps of these glasses can miss those of real films by about 2 eV either way. Silica's is 9.9 eV against a measured 8.9 (Afanas'ev and Stesmans, 2000)."], "quench_ps": 15.9, "partly_crystallised": false, "density_g_cm3": 4.571, "optical_permittivity_zz": 3.575, "gap_ev": {"r2scan": 1.836, "hse06": 3.048, "dielectric_dependent_pbe0": 4.063, "dielectric_dependent_pbe0_with_vibrations": 3.882}, "cations": {"Al": {"anions_around": 4.0, "median_bond_angstrom": 1.757}, "Zn": {"anions_around": 3.929, "median_bond_angstrom": 1.972}}, "largest_force_left_ev_angstrom": 0.021, "structure_from_learned_potential": {"lattice_angstrom": [[12.441, 0.0, 0.0], [0.0, 12.441, 0.0], [0.0, 0.0, 12.441]], "sites_fractional": [["O", 0.3042, 0.757, 0.3567], ["Zn", 0.5802, 0.6393, 0.3425], ["Al", 0.0089, 0.8466, 0.3535], ["Zn", 0.3568, 0.9411, 0.82], ["Al", 0.031, 0.6625, 0.6606], ["Al", 0.5656, 0.5835, 0.6196], ["O", 0.9838, 0.9155, 0.2357], ["O", 0.3007, 0.0635, 0.4995], ["Zn", 0.2048, 0.4439, 0.1793], ["O", 0.6927, 0.972, 0.3163], ["O", 0.3839, 0.3139, 0.4742], ["O", 0.7945, 0.2099, 0.7391], ["Al", 0.2255, 0.5605, 0.5717], ["Zn", 0.9219, 0.4845, 0.5197], ["O", 0.9834, 0.2084, 0.0541], ["Zn", 0.0197, 0.0427, 0.7367], ["O", 0.8403, 0.0398, 0.1165], ["O", 0.9443, 0.1991, 0.2876], ["O", 0.7111, 0.2142, 0.2163], ["O", 0.2894, 0.6211, 0.6855], ["Al", 0.0038, 0.545, 0.0515], ["O", 0.079, 0.9821, 0.6171], ["O", 0.2546, 0.4507, 0.8406], ["Zn", 0.5474, 0.466, 0.2037], ["Zn", 0.0299, 0.26, 0.9144], ["Zn", 0.4218, 0.758, 0.9501], ["Zn", 0.8139, 0.6509, 0.7084], ["O", 0.8296, 0.7419, 0.8461], ["Zn", 0.9123, 0.2922, 0.6882], ["Zn", 0.3976, 0.4061, 0.7591], ["O", 0.3135, 0.55, 0.4627], ["Zn", 0.3171, 0.6054, 0.3174], ["O", 0.7656, 0.8199, 0.093], ["O", 0.8684, 0.1, 0.4896], ["O", 0.899, 0.8664, 0.4428], ["O", 0.001, 0.7056, 0.3447], ["Zn", 0.652, 0.2479, 0.8174], ["Zn", 0.7904, 0.4486, 0.9529], ["O", 0.1579, 0.3091, 0.224], ["O", 0.2943, 0.0743, 0.8287], ["O", 0.1258, 0.6647, 0.5558], ["Al", 0.8287, 0.9292, 0.0315], ["Zn", 0.8111, 0.9912, 0.4058], ["O", 0.7198, 0.5766, 0.0162], ["Zn", 0.2264, 0.8676, 0.2759], ["Zn", 0.9415, 0.0615, 0.2314], ["Zn", 0.8812, 0.242, 0.4263], ["O", 0.5739, 0.7302, 0.9145], ["O", 0.4727, 0.3024, 0.8554], ["Zn", 0.4385, 0.8341, 0.33], ["O", 0.7659, 0.9795, 0.9154], ["O", 0.1283, 0.4792, 0.0359], ["O", 0.8089, 0.5817, 0.4841], ["Zn", 0.5997, 0.0276, 0.4389], ["Al", 0.5781, 0.0111, 0.697], ["Zn", 0.7227, 0.726, 0.9787], ["O", 0.3805, 0.7939, 0.7975], ["Zn", 0.7895, 0.0965, 0.6239], ["Al", 0.5383, 0.3905, 0.9413], ["Zn", 0.8836, 0.7085, 0.466], ["O", 0.7074, 0.1874, 0.9572], ["O", 0.3574, 0.95, 0.2327], ["O", 0.325, 0.4047, 0.0739], ["O", 0.483, 0.4742, 0.6536], ["O", 0.1585, 0.059, 0.0644], ["Zn", 0.2694, 0.1331, 0.9652], ["O", 0.1832, 0.267, 0.9635], ["O", 0.6674, 0.606, 0.7199], ["Zn", 0.2967, 0.2176, 0.5616], ["Zn", 0.4434, 0.0022, 0.1031], ["Zn", 0.2375, 0.6126, 0.8359], ["Zn", 0.4092, 0.1719, 0.7949], ["Zn", 0.6171, 0.5773, 0.8749], ["Al", 0.3662, 0.7378, 0.6691], ["Zn", 0.6562, 0.8573, 0.1954], ["O", 0.1643, 0.4388, 0.6026], ["O", 0.0315, 0.4812, 0.4014], ["O", 0.9409, 0.5481, 0.6711], ["Zn", 0.0142, 0.0486, 0.0034], ["Zn", 0.128, 0.2106, 0.1156], ["Zn", 0.0912, 0.361, 0.487], ["Zn", 0.7866, 0.8847, 0.7896], ["Zn", 0.2464, 0.9318, 0.0638], ["O", 0.9859, 0.1139, 0.8607], ["Zn", 0.8917, 0.2757, 0.1669], ["Zn", 0.3708, 0.0526, 0.3477], ["O", 0.6758, 0.5375, 0.2659], ["O", 0.5972, 0.9888, 0.0958], ["O", 0.4813, 0.5173, 0.9282], ["Al", 0.227, 0.4003, 0.9696], ["O", 0.1556, 0.2157, 0.4742], ["O", 0.0308, 0.3404, 0.7823], ["O", 0.5647, 0.1711, 0.3893], ["O", 0.9246, 0.7495, 0.6251], ["O", 0.6417, 0.8946, 0.7397], ["O", 0.6663, 0.399, 0.8758], ["Zn", 0.0029, 0.4952, 0.8034], ["O", 0.9498, 0.5414, 0.1834], ["O", 0.3966, 0.1407, 0.0523], ["Zn", 0.1824, 0.351, 0.7291], ["O", 0.4983, 0.7074, 0.633], ["Zn", 0.9457, 0.9032, 0.5906], ["Zn", 0.6869, 0.2797, 0.0774], ["O", 0.377, 0.9038, 0.992], ["Zn", 0.4311, 0.4571, 0.5068], ["O", 0.5471, 0.3567, 0.0802], ["Zn", 0.6235, 0.05, 0.9498], ["O", 0.3611, 0.1969, 0.2868], ["O", 0.1706, 0.5844, 0.235], ["O", 0.5636, 0.7711, 0.2776], ["Zn", 0.4003, 0.5519, 0.0563], ["O", 0.9426, 0.3303, 0.5454], ["O", 0.1318, 0.9009, 0.4034], ["O", 0.0347, 0.6845, 0.0354], ["O", 0.8067, 0.381, 0.0982], ["O", 0.5415, 0.3534, 0.3098], ["Al", 0.3791, 0.956, 0.5541], ["Zn", 0.1916, 0.6701, 0.0919], ["O", 0.8706, 0.9818, 0.7022], ["Al", 0.0356, 0.575, 0.2967], ["O", 0.5751, 0.5539, 0.4759], ["O", 0.7511, 0.3331, 0.4085], ["Zn", 0.2209, 0.243, 0.3403], ["O", 0.3139, 0.2711, 0.7028], ["Al", 0.6556, 0.2671, 0.3323], ["O", 0.4636, 0.948, 0.4383], ["O", 0.9632, 0.8971, 0.9878], ["O", 0.9321, 0.5043, 0.9373], ["O", 0.6462, 0.0558, 0.583], ["Al", 0.4561, 0.2601, 0.3704], ["O", 0.0791, 0.6571, 0.797], ["Zn", 0.7126, 0.4824, 0.4141], ["O", 0.1752, 0.8187, 0.1396], ["O", 0.5673, 0.1064, 0.805], ["Zn", 0.8281, 0.1234, 0.8757], ["Zn", 0.2064, 0.7791, 0.4825], ["Zn", 0.41, 0.2753, 0.1135], ["Zn", 0.1422, 0.0504, 0.4985], ["Zn", 0.019, 0.8236, 0.115], ["Zn", 0.975, 0.7346, 0.899], ["O", 0.3107, 0.8354, 0.5824], ["O", 0.2992, 0.654, 0.9805], ["O", 0.4261, 0.5662, 0.2101], ["Zn", 0.6999, 0.0669, 0.1861], ["Zn", 0.7862, 0.5297, 0.1583], ["O", 0.4413, 0.9896, 0.673], ["Zn", 0.5645, 0.7692, 0.7633]]}, "structure_after_r2scan": {"lattice_angstrom": [[12.498, 0.07, 0.295], [0.07, 12.618, -0.103], [0.295, -0.103, 12.15]], "sites_fractional": [["O", 0.3043, 0.7557, 0.3527], ["Zn", 0.5762, 0.6439, 0.339], ["Al", 0.9999, 0.8401, 0.3554], ["Zn", 0.3567, 0.9433, 0.8238], ["Al", 0.0291, 0.6592, 0.6585], ["Al", 0.5654, 0.5823, 0.6174], ["O", 0.9728, 0.9092, 0.2382], ["O", 0.2989, 0.0666, 0.5014], ["Zn", 0.1981, 0.4427, 0.1807], ["O", 0.6974, 0.9766, 0.3101], ["O", 0.3765, 0.3146, 0.463], ["O", 0.7954, 0.2054, 0.737], ["Al", 0.2283, 0.5624, 0.5717], ["Zn", 0.9123, 0.4818, 0.5198], ["O", 0.9865, 0.2237, 0.0595], ["Zn", 0.0146, 0.0395, 0.7426], ["O", 0.8544, 0.0389, 0.1064], ["O", 0.9605, 0.1958, 0.2784], ["O", 0.7251, 0.2123, 0.2162], ["O", 0.2926, 0.6276, 0.6808], ["Al", 0.0039, 0.5443, 0.0504], ["O", 0.081, 0.9831, 0.6173], ["O", 0.2617, 0.4558, 0.8381], ["Zn", 0.5492, 0.4637, 0.2037], ["Zn", 0.0337, 0.2643, 0.9165], ["Zn", 0.4138, 0.7611, 0.953], ["Zn", 0.8103, 0.6456, 0.7119], ["O", 0.827, 0.7401, 0.8461], ["Zn", 0.9134, 0.2902, 0.6932], ["Zn", 0.4049, 0.404, 0.7603], ["O", 0.3143, 0.5429, 0.4558], ["Zn", 0.3145, 0.6061, 0.3124], ["O", 0.7665, 0.8227, 0.0902], ["O", 0.8721, 0.102, 0.4783], ["O", 0.8881, 0.8637, 0.4495], ["O", 0.9906, 0.7019, 0.3474], ["Zn", 0.6511, 0.2394, 0.8162], ["Zn", 0.7914, 0.4489, 0.9509], ["O", 0.1797, 0.3075, 0.2368], ["O", 0.2932, 0.0748, 0.8312], ["O", 0.1289, 0.6626, 0.5525], ["Al", 0.8345, 0.9249, 0.0235], ["Zn", 0.8058, 0.987, 0.4113], ["O", 0.7153, 0.5781, 0.0138], ["Zn", 0.2198, 0.8603, 0.2765], ["Zn", 0.9383, 0.0541, 0.2385], ["Zn", 0.8935, 0.2443, 0.4246], ["O", 0.5675, 0.7285, 0.9202], ["O", 0.4878, 0.2961, 0.8464], ["Zn", 0.4316, 0.8381, 0.3214], ["O", 0.7668, 0.9759, 0.9133], ["O", 0.1258, 0.4744, 0.0366], ["O", 0.8008, 0.5814, 0.492], ["Zn", 0.5966, 0.0298, 0.4336], ["Al", 0.5822, 0.0011, 0.6929], ["Zn", 0.7165, 0.7268, 0.9801], ["O", 0.3802, 0.7977, 0.7972], ["Zn", 0.7946, 0.0938, 0.6204], ["Al", 0.542, 0.385, 0.9397], ["Zn", 0.8739, 0.7074, 0.4731], ["O", 0.7022, 0.1805, 0.9611], ["O", 0.344, 0.953, 0.2284], ["O", 0.322, 0.4015, 0.0705], ["O", 0.4856, 0.4715, 0.6472], ["O", 0.1455, 0.0665, 0.0808], ["Zn", 0.2515, 0.1381, 0.9719], ["O", 0.1871, 0.2717, 0.9371], ["O", 0.6631, 0.6041, 0.7201], ["Zn", 0.3029, 0.215, 0.569], ["Zn", 0.4405, 0.0094, 0.0957], ["Zn", 0.2382, 0.6127, 0.8341], ["Zn", 0.4107, 0.1691, 0.8087], ["Zn", 0.6152, 0.577, 0.8795], ["Al", 0.3684, 0.7425, 0.6655], ["Zn", 0.6561, 0.8629, 0.1979], ["O", 0.1652, 0.4456, 0.6117], ["O", 0.0303, 0.4803, 0.403], ["O", 0.9377, 0.5489, 0.671], ["Zn", 0.0059, 0.0592, 0.0134], ["Zn", 0.0968, 0.2091, 0.1644], ["Zn", 0.0927, 0.3697, 0.4961], ["Zn", 0.7864, 0.8792, 0.7838], ["Zn", 0.2422, 0.9445, 0.0752], ["O", 0.9823, 0.1173, 0.8674], ["Zn", 0.8778, 0.2744, 0.1676], ["Zn", 0.3645, 0.0562, 0.3418], ["O", 0.673, 0.5411, 0.2632], ["O", 0.594, 0.9933, 0.1001], ["O", 0.4823, 0.5076, 0.9215], ["Al", 0.2278, 0.3987, 0.9659], ["O", 0.1614, 0.2255, 0.4846], ["O", 0.0304, 0.3396, 0.7799], ["O", 0.5793, 0.1794, 0.402], ["O", 0.9273, 0.7492, 0.6271], ["O", 0.6428, 0.8853, 0.7361], ["O", 0.6737, 0.3906, 0.8787], ["Zn", 0.0065, 0.4935, 0.7985], ["O", 0.9464, 0.5399, 0.186], ["O", 0.3895, 0.1421, 0.0405], ["Zn", 0.1883, 0.3507, 0.7349], ["O", 0.5008, 0.7065, 0.63], ["Zn", 0.954, 0.8986, 0.59], ["Zn", 0.6832, 0.2823, 0.0772], ["O", 0.3724, 0.9078, 0.9931], ["Zn", 0.4338, 0.4585, 0.4994], ["O", 0.5408, 0.3514, 0.0818], ["Zn", 0.6226, 0.0437, 0.9474], ["O", 0.3841, 0.197, 0.2789], ["O", 0.1671, 0.5851, 0.2348], ["O", 0.5612, 0.7739, 0.2753], ["Zn", 0.3963, 0.5467, 0.0527], ["O", 0.9434, 0.3314, 0.547], ["O", 0.1209, 0.8883, 0.4041], ["O", 0.0337, 0.6814, 0.0356], ["O", 0.7974, 0.3835, 0.1006], ["O", 0.5568, 0.3557, 0.3164], ["Al", 0.3783, 0.9589, 0.5509], ["Zn", 0.1869, 0.6717, 0.092], ["O", 0.8716, 0.9816, 0.7012], ["Al", 0.0308, 0.5744, 0.2987], ["O", 0.5723, 0.5554, 0.4698], ["O", 0.767, 0.3408, 0.4025], ["Zn", 0.2529, 0.2688, 0.3586], ["O", 0.3223, 0.272, 0.708], ["Al", 0.6702, 0.2706, 0.3376], ["O", 0.4613, 0.9556, 0.4267], ["O", 0.9681, 0.8908, 0.9765], ["O", 0.932, 0.5038, 0.9379], ["O", 0.6583, 0.04, 0.5758], ["Al", 0.4706, 0.2591, 0.3687], ["O", 0.0782, 0.6521, 0.7947], ["Zn", 0.7123, 0.4867, 0.4086], ["O", 0.1719, 0.8209, 0.1353], ["O", 0.5704, 0.0948, 0.8051], ["Zn", 0.8254, 0.1197, 0.8756], ["Zn", 0.203, 0.7835, 0.4868], ["Zn", 0.3999, 0.2714, 0.1157], ["Zn", 0.1387, 0.0746, 0.5135], ["Zn", 0.0187, 0.8251, 0.1094], ["Zn", 0.973, 0.7347, 0.8984], ["O", 0.3135, 0.8384, 0.5786], ["O", 0.3002, 0.6516, 0.9804], ["O", 0.4285, 0.5622, 0.2062], ["Zn", 0.7049, 0.0687, 0.1761], ["Zn", 0.7874, 0.5335, 0.1552], ["O", 0.4469, 0.9874, 0.6666], ["Zn", 0.5635, 0.7639, 0.7648]]}, "run_times": ["r²SCAN and HSE06 on the channel's crystal in our DFT code (8 atoms): 64 s on 16 vCPUs (AMD EPYC).", "melt, quench and vibrations of the glass with PET-MAD, 6 runs (147 atoms): 2,968 to 3,508 s each on 4 vCPUs (AMD EPYC, Intel Xeon).", "r²SCAN relaxation of the glass in our DFT code, 6 runs (147 atoms): 330 to 1,006 s each on 16 vCPUs (Intel Xeon).", "levels of the glass in our DFT code, once with HSE06 and twice with dielectric-dependent PBE0, 6 runs (147 atoms): 983 to 1,627 s each on 16 vCPUs (Intel Xeon).", "melt and quench of the insulator on the channel with PET-MAD, 10 runs (310 atoms): 1,059 to 1,862 s each on 16 vCPUs (AMD EPYC, Intel Xeon).", "r²SCAN relaxation of the stack in our DFT code, 10 runs (310 atoms): 411 to 1,276 s each on 16 vCPUs (AMD EPYC, Intel Xeon)."]}